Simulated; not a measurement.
{"formula": "Na3LiTeO5", "space_group": "P-1", "property": "Bader charges", "method": {"name": "r²SCAN, with Bader's analysis of the density", "program": "our DFT code", "known_error": "In our tests on over 100 crystals, our DFT code's and VASP's mean charges of an element differed by 0.01 e in the median, and by about 0.3 e at most, in perchlorates, where our DFT code's match a calculation with all the electrons."}, "notes": ["Sites are numbered by element in the order of the structure's list, and are given only where an element's atoms differ by 0.05 e or more.", "A Bader charge is not an oxidation state: in a salt it's usually smaller, and in an alloy it also counts how the atoms share the space.", "Our own script averages the atoms' charges, and gives any maximum of the density on a bond between two like atoms of a non-metal or metalloid to those atoms.", "The values leave out spin–orbit coupling.", "The remaining notes are on the crystal's structure and ground state.", "The gap in r²SCAN is typically 20 to 30% too narrow, by our tests."], "values": {"mean_charges_e": {"Na": 0.87, "Li": 0.9, "Te": 3.33, "O": -1.37}, "charges_of_unlike_sites_e": {"O1": -1.39, "O2": -1.38, "O3": -1.32, "O4": -1.39, "O5": -1.36}, "mean_basin_volumes_Å3": {"Na": 8.1, "Li": 3.2, "Te": 8.8, "O": 16.1}}, "structure": {"cell": {"a": 5.651, "b": 6.022, "c": 7.687, "alpha": 76.41, "beta": 70.7, "gamma": 73.53}, "sites": [["Na", "2i", 0.0215, 0.2417, 0.4888], ["Na", "2i", 0.1878, 0.0529, 0.1101], ["Na", "2i", 0.2023, 0.5605, 0.0821], ["Li", "2i", 0.3741, 0.8696, 0.6565], ["Te", "2i", 0.3964, 0.3427, 0.6979], ["O", "2i", 0.1424, 0.1616, 0.7713], ["O", "2i", 0.1479, 0.6218, 0.7696], ["O", "2i", 0.3477, 0.4451, 0.4326], ["O", "2i", 0.348, 0.9213, 0.3951], ["O", "2i", 0.4843, 0.276, 0.922]], "relaxed_in": "r²SCAN", "starting_structure": "a calculated one from the Open Quantum Materials Database"}, "ground_state": {"method": "r²SCAN", "program": "our DFT code", "energy_above_hull_meV_per_atom": 0, "magnetic_order": "none"}, "run_times": {"this_property": ["Our DFT code, r²SCAN single point with Bader charges (20 atoms, 168 k-points): 23 s on 16 vCPUs (Intel Xeon)."]}}